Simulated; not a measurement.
{"formula": "Hf2PTe", "space_group": "P6_3/mmc", "property": "relaxed structure and formation energy", "method": {"name": "r²SCAN", "program": "dft", "known_error": "On compounds other than oxides and halides in our tests, it missed measured formation enthalpies by 0.06 eV per atom and volumes by 1.6% on average. Its competing phases and elements may have used any of our builds. Put on one zero, their energies agreed within 0.13 meV per atom in nine of ten, but about one magnetic run in fifty ended in another state."}, "notes": ["A learned potential took the relaxation's first steps, and DFT finished it. No distortion of lower symmetry was looked for, except any that an order of spins or orbitals brings, so the crystal may be unstable against one.", "The values with spin–orbit coupling rest on a further run, with no atom moved. All the others leave it out.", "The hull is built from a list of measured and predicted phases of these elements, in the same method. Most of those were relaxed by a learned potential and then loosely by DFT, which in a few left the potential's cell as it was.", "In our tests the cohesive energies of 22 transition metals missed by 0.4 eV per atom on average, and a compound carries its elements' errors in proportion.", "The states at the Fermi level are averaged over about 0.1 eV.", "The formation energy is relative to hcp Hf, black P (measured enthalpies usually start from red P or else from white P, which lies higher) and trigonal Te.", "Our list of phases has no other structure of this formula, so none was compared."], "values": {"formation_energy_eV_per_atom": -1.142, "energy_above_hull_meV_per_atom": 18, "cohesive_energy_eV_per_atom": 5.74, "band_gap_eV": 0.0, "states_at_fermi_level_per_eV_per_atom": 0.34, "unenhanced_sommerfeld_coefficient_mJ_per_K2_per_mol_of_atoms": 0.79, "density_g_per_cm3": 10.25, "volume_Å3_per_atom": 20.88, "magnetic_order": "none", "formation_energy_with_spin_orbit_eV_per_atom": -1.135, "band_gap_with_spin_orbit_eV": 0.0, "states_at_fermi_level_with_spin_orbit_per_eV_per_atom": 0.34, "dimensions_of_bonding": 3, "is_polar": false, "nearest_neighbours_Å": {"Hf–P": 2.54, "Hf–Te": 3.0}, "neighbours": {"Hf": "3 P at 2.54 Å, 3 Te at 3.00 Å and 3 Hf at 3.30 Å [HfP₃Te₃ octahedron, angles 80 to 99°]", "P": "6 Hf at 2.54 Å", "Te": "6 Hf at 3.00 Å"}, "lowest_mixture_of_other_formulas": [{"formula": "Hf3P2", "space_group": "Pnma", "share_of_atoms": 0.625, "formation_energy_eV_per_atom": -1.26, "structure_is_from": "the Materials Project"}, {"formula": "HfTe2", "space_group": "P-3m1", "share_of_atoms": 0.375, "formation_energy_eV_per_atom": -0.994, "structure_is_from": "the Materials Project"}], "energy_above_that_mixture_meV_per_atom": 18}, "structure": {"cell": {"a": 3.871, "c": 12.869}, "sites": [["Hf", "4f", "1/3", "2/3", 0.5946], ["P", "2a", 0, 0, 0], ["Te", "2c", "1/3", "2/3", 0.25]], "relaxed_in": "r²SCAN", "before_relaxation": {"source": "a guess, made by putting other elements into another crystal's structure, and relaxing or resizing it with learned potentials", "space_group": "P6_3/mmc", "cell": {"a": 3.827, "c": 13.05}, "sites": [["Hf", "4f", "1/3", "2/3", 0.5965], ["P", "2a", 0, 0, 0], ["Te", "2c", "1/3", "2/3", 0.25]]}}, "notes_on_the_results": {"notes": ["Through its 3 P and 3 Te, Hf shares a face with 1 Hf, edges with 9 Hf, and corners with 9 Hf (Hf–P/Te–Hf 136 to 180°).", "The relaxed crystal is itself among the listed phases, one built by analogy with a form of Hf₂SbP.", "No lower state came from starting with parallel spins."]}, "run_times": {"relaxation_and_ground_state": ["The learned potential PET-MAD, first guess at the structure, which DFT may not use (8 atoms): 13 s on 4 vCPUs (AMD EPYC).", "r²SCAN single point, 5 runs (8 atoms): from 9 s (243 k-points, light settings) to 18 s (676 k-points) on 4 vCPUs (AMD EPYC), summing to 58 s.", "r²SCAN relaxation (8 atoms, 300 k-points, 5 steps): 19 s on 4 vCPUs (AMD EPYC).", "r²SCAN single point with band energies (8 atoms, 300 k-points, bands at 123 k-points): 17 s on 4 vCPUs (AMD EPYC).", "r²SCAN single point with density of states (8 atoms, 192 k-points, 1,536-point k-mesh for the density of states): 18 s on 4 vCPUs (AMD EPYC).", "r²SCAN+SOC single point with density of states (8 atoms, 192 k-points, 1,536-point k-mesh for the density of states): 19 s on 16 vCPUs (AMD EPYC).", "Together these used 13 vCPU-minutes."]}}